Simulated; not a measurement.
{"formula": "Ti3Bi", "space_group": "Cmcm", "property": "relaxed structure and formation energy", "method": {"name": "r²SCAN", "program": "dft", "known_error": "On compounds other than oxides and halides in our tests, it missed measured formation enthalpies by 0.06 eV per atom and volumes by 1.6% on average. Its competing phases and elements may have used any of our builds. Put on one zero, their energies agreed within 0.13 meV per atom in nine of ten, but about one magnetic run in fifty ended in another state."}, "notes": ["A learned potential took the relaxation's first steps, and DFT finished it. No distortion of lower symmetry was looked for, except any that an order of spins or orbitals brings, so the crystal may be unstable against one.", "The values with spin–orbit coupling rest on a further run, with no atom moved and the spins started along c. All the others leave it out. In our tests on four compounds of Pb, formation energies lay 0.12 eV per atom below measured enthalpies on average without the coupling, and 0.03 below with it.", "The hull is built from a list of measured and predicted phases of these elements, in the same method. Most of those were relaxed by a learned potential and then loosely by DFT, which in a few left the potential's cell as it was.", "In our tests the cohesive energies of 22 transition metals missed by 0.4 eV per atom on average, and a compound carries its elements' errors in proportion.", "Without spin–orbit coupling, which lowers free atoms of Tl, Pb, Bi and Po, the cohesive energy is too high.", "The states at the Fermi level are averaged over about 0.1 eV.", "A label such as Ti1 counts that element's sites, in the structure's order.", "The formation energy is relative to ω-Ti (lower in r²SCAN than its usual form) and rhombohedral Bi.", "r²SCAN can give a metal moments that are too large, or that the real one lacks, and can choose the wrong order."], "caution": "Some of these results are doubtful; see the notes after them.", "values": {"formation_energy_eV_per_atom": -0.163, "energy_above_hull_meV_per_atom": 26, "cohesive_energy_eV_per_atom": 4.25, "band_gap_eV": 0.0, "states_at_fermi_level_per_eV_per_atom": 0.68, "unenhanced_sommerfeld_coefficient_mJ_per_K2_per_mol_of_atoms": 1.61, "density_g_per_cm3": 7.8, "volume_Å3_per_atom": 18.76, "magnetic_order": "antiferromagnetic", "kind_of_order_is_decided_in_this_method": true, "net_moment_μB_per_formula_unit": 0.0, "formation_energy_with_spin_orbit_eV_per_atom": -0.131, "band_gap_with_spin_orbit_eV": 0.0, "states_at_fermi_level_with_spin_orbit_per_eV_per_atom": 0.69, "dimensions_of_bonding": 3, "is_polar": false, "nearest_neighbours_Å": {"Ti–Ti": 2.71, "Ti–Bi": 2.89}, "neighbours": {"Ti1": "8 Ti (2 at 2.71, 4 at 2.93 and 2 at 3.18 Å) and 4 Bi (2 at 3.14 and 2 at 3.15 Å)", "Ti2": "8 Ti at 2.71 to 3.23 Å and 4 Bi (1 at 2.89, 2 at 2.95 and 1 at 3.00 Å) [anticuboctahedron]", "Bi": "12 Ti at 2.89 to 3.15 Å [anticuboctahedron]"}, "lowest_mixture_of_other_formulas": [{"formula": "Ti2Bi", "space_group": "I4/mmm", "share_of_atoms": 0.75, "formation_energy_eV_per_atom": -0.248, "structure_is_from": "the Materials Project"}, {"formula": "Ti", "share_of_atoms": 0.25}], "energy_above_that_mixture_meV_per_atom": 23}, "measured": ["Measured on Ti3Bi (phase not stated): band gap 0 eV (a metal, no gap)."], "structure": {"cell": {"a": 6.249, "b": 9.967, "c": 4.819}, "sites": [["Ti", "4c", 0, 0.1283, 0.25], ["Ti", "8g", 0.2412, 0.4098, 0.25], ["Bi", "4c", 0, 0.6695, 0.25]], "relaxed_in": "r²SCAN", "before_relaxation": {"source": "a calculated one from the Open Quantum Materials Database", "space_group": "Cmcm", "cell": {"a": 6.22, "b": 9.91, "c": 4.803}, "sites": [["Ti", "4c", 0, 0.1265, 0.25], ["Ti", "8g", 0.2397, 0.4115, 0.25], ["Bi", "4c", 0, 0.6715, 0.25]]}}, "notes_on_the_results": {"notes": ["The crystal lies 26 meV per atom above another structure of this formula, one from our own calculations in space group C2/m. That structure has a formation energy of −0.189 eV per atom and 18.9 Å³ per atom, and is listed with 8 atoms in its primitive cell. On its own mesh of k-points, that structure's gap is zero in r²SCAN (a full calculation may find another magnetic order, and a gap that differs by about 1 eV).", "In its magnetic order, a distortion strains the crystal by up to 1.1% and shifts atoms by up to 0.05 Å, which is averaged out in the structure that is given."]}, "run_times": {"relaxation_and_ground_state": ["The learned potential PET-MAD, first guess at the structure, which DFT may not use (8 atoms): 13 s on 4 vCPUs (AMD EPYC).", "r²SCAN single point, 7 runs (8 atoms): from 11 s (216 k-points, light settings) to 46 s (216 k-points, spin-polarised, light settings) on 4 vCPUs (Intel Xeon), summing to 2.6 min.", "r²SCAN single point, 9 runs (spin-polarised): from 14 s to 39 s (both of those: 16 atoms, 108 k-points, light settings) on 16 vCPUs (Intel Xeon), summing to 3.9 min.", "r²SCAN relaxation, 4 runs (spin-polarised): from 26 s (8 atoms, 240 k-points, 7 steps) to 55 s (16 atoms, 120 k-points, 7 steps) on 16 vCPUs (Intel Xeon), summing to 2.5 min.", "r²SCAN single point, 2 runs (16 atoms, spin-polarised, light settings): 73 s (108 k-points) and 85 s (126 k-points) on 16 vCPUs (Intel Xeon).", "r²SCAN single point with band energies (16 atoms, 280 k-points, bands at 241 k-points, spin-polarised): 55 s on 16 vCPUs (Intel Xeon).", "r²SCAN single point with density of states (16 atoms, 64 k-points, 512-point k-mesh for the density of states, spin-polarised): 33 s on 16 vCPUs (Intel Xeon).", "r²SCAN+SOC single point with density of states (16 atoms, 64 k-points, 512-point k-mesh for the density of states): 3.0 min on 16 vCPUs (Intel Xeon).", "Together these used 3.8 vCPU-hours."]}}